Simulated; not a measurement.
{"material": "amorphous Hf₇₂Si₂₈ oxynitride with 50% N", "nominal_atomic_percent": {"Hf": 27.69, "N": 30.77, "O": 30.77, "Si": 10.77}, "how_its_cells_were_made": "The learned potential PET-MAD-S 1.6 cooled 6 melts of about 99 atoms (starting temperature 4300 to 4500 K) at 94 to 99 K/ps, with its pressure corrected to DFT's, to 45% of their starting temperature, and then to 300 K in a few ps. VASP, in r²SCAN+rVV10 without spin, then relaxed each glass's atoms and volume at 0 K. Springs kept the hot anions from pairing. So fast a quench leaves more disorder than a real glass has, and the composition may really crystallise or unmix.", "cell": "Number 5 of 6. One cell's values scatter about the glass's.", "atoms_in_the_cell": {"Hf": 27, "N": 30, "O": 29, "Si": 10}, "structure": {"method": "A learned potential's quench, last relaxed in r²SCAN+rVV10 by our DFT code.", "cubic_cell_side_angstrom": 10.65, "positions_angstrom": {"Hf": [[2.48, 4.88, 9.44], [5.33, 3.5, 10.52], [3.33, 9.26, 2.14], [8.77, 10.18, 10.16], [6.43, 1.28, 5.2], [10.16, 1.5, 1.74], [9.98, 6.58, 4.68], [7.47, 5.0, 3.08], [8.87, 7.25, 1.15], [3.52, 2.45, 7.48], [10.58, 4.6, 1.58], [7.66, 6.06, 6.88], [6.95, 9.45, 2.31], [3.28, 1.98, 1.92], [3.54, 0.24, 5.05], [4.73, 0.2, 10.32], [6.98, 2.08, 2.18], [4.55, 7.58, 10.48], [4.88, 4.0, 4.82], [5.12, 7.35, 5.43], [10.33, 8.33, 8.13], [1.64, 3.69, 4.29], [1.18, 9.47, 0.04], [8.65, 4.07, 9.5], [6.19, 9.62, 7.51], [3.13, 5.23, 1.84], [0.23, 3.86, 7.13]], "N": [[9.07, 9.92, 8.12], [4.57, 2.03, 5.7], [3.52, 3.66, 3.22], [4.37, 9.4, 8.67], [5.32, 10.06, 5.82], [4.02, 7.14, 1.99], [1.15, 9.24, 2.02], [5.21, 1.78, 1.06], [7.4, 1.19, 7.12], [3.7, 0.42, 3.1], [6.9, 0.45, 3.42], [6.99, 6.79, 1.81], [0.12, 0.68, 10.46], [9.81, 2.14, 8.2], [1.6, 3.04, 8.7], [5.52, 5.8, 3.87], [7.23, 2.75, 9.73], [0.55, 8.33, 4.59], [3.0, 6.87, 5.75], [5.55, 5.38, 6.41], [6.63, 3.14, 4.06], [10.08, 8.38, 10.15], [10.38, 0.41, 3.49], [6.57, 7.78, 6.88], [2.75, 4.04, 6.09], [1.34, 5.67, 7.93], [9.46, 5.91, 2.73], [4.98, 1.77, 8.81], [0.62, 5.27, 5.44], [5.23, 9.34, 1.0]], "O": [[2.77, 8.24, 0.05], [6.72, 5.41, 8.78], [10.48, 2.83, 5.19], [1.5, 9.15, 8.53], [9.0, 3.14, 2.23], [9.4, 7.22, 6.71], [10.28, 3.19, 10.56], [9.98, 0.44, 6.06], [8.13, 5.68, 4.98], [7.74, 8.83, 0.46], [9.23, 5.52, 0.13], [2.7, 0.67, 7.64], [1.5, 5.42, 0.45], [6.82, 0.09, 9.42], [1.77, 1.41, 5.02], [5.88, 8.32, 3.64], [9.15, 8.73, 2.77], [4.31, 4.16, 8.55], [6.56, 4.07, 1.42], [1.4, 5.23, 2.94], [3.29, 8.79, 4.13], [4.22, 6.65, 8.6], [3.21, 3.44, 0.4], [2.87, 0.26, 0.47], [8.31, 0.7, 1.19], [9.13, 4.71, 7.68], [1.07, 2.72, 2.29], [2.47, 9.38, 6.28], [4.38, 5.48, 0.11]], "Si": [[0.15, 1.22, 4.92], [5.55, 6.98, 2.67], [9.09, 0.8, 7.37], [5.2, 5.48, 8.06], [2.9, 9.73, 7.86], [10.65, 9.35, 3.26], [2.07, 5.63, 6.39], [2.16, 8.2, 5.14], [6.65, 1.62, 8.66], [0.33, 2.09, 9.46]]}}, "density": {"method": "The volume that VASP's r²SCAN+rVV10 gave after the learned potential's quench.", "known_error": "It was 4% from the measured density (root mean square) in 45 oxide glasses and dense films.", "g_per_cm3": 8.23}, "thermal_conductivity": {"method": "Calculated by the harmonic theory of Allen and Feldman, in r²SCAN+rVV10 without spin, by our plane-wave PAW DFT code. That relaxed the cell's atoms again at its volume, to 0.003 eV/Å, and found its force constants by perturbation theory, at 500 eV and Γ. They were interpolated to 4×4×4 wavevectors, with the long-ranged forces of the Born charges. A mode's diffusivity sums its couplings to the others by the heat flux, and we gave that sum's delta function a Gaussian's standard deviation of 1.3 meV, which is four spacings of the lower half of the modes. The modes have Bose–Einstein statistics, and the structure is frozen at every temperature. Anharmonicity, the long free paths of sound waves, any electrons' heat and a film's interfaces are left out.", "known_error": "It usually reads low, and it failed its check on films. For about 55 bulk oxide glasses at room temperature, it gave a median 0.8 of the measured value, and 0.65 to 1.1 for eight in ten. About a quarter of those were measured as diffusivities, which we multiplied by our own heat capacities. For 19 oxide and nitride films the median was 0.8 too, but that range was 0.5 to 1.6, and it predicted the changes between one laboratory's films no better than assuming none. In–Zn and In–Ga–Zn oxides read 0.45 to 0.75, and no oxide of Hf or Zr could be checked. Other temperatures are nearly unchecked, and the cold values can be much lower still, as Si₃N₄'s was at 100 K.", "at_300_k_w_per_m_k": 0.726, "along_x_y_and_z_at_300_k_w_per_m_k": [0.674, 0.751, 0.753], "by_temperature_w_per_m_k": {"100 K": 0.358, "150 K": 0.487, "200 K": 0.589, "250 K": 0.667, "300 K": 0.726, "400 K": 0.803, "500 K": 0.848, "600 K": 0.876}}, "dielectric_response": {"method": "Perturbation theory in r²SCAN+rVV10 by our DFT code, on a shifted 2×2×2 mesh, with the ions' part from the harmonic modes at Γ. One soft mode can dominate that part in a cell.", "known_error": "These weren't themselves checked against measurements. In 356 oxide cells both constants were a median 2% above those of a method in VASP, whose static constant erred by about 25% against measured oxides. That one was 1.6 to 1.8 times too high for five of nine films with much La or Zr, and only 0.4 to 0.6 of the four highest measured constants, those of Nb₂O₅, SrTa₂O₆, LaLuO₃ and a bismuth borate.", "electronic_dielectric_constant": 5.18, "static_dielectric_constant": 19.8, "mean_born_charges_e": {"Hf": 4.73, "N": -2.97, "O": -2.49, "Si": 3.37}}, "run_times": ["r²SCAN+rVV10 relaxation, perturbation theory with a field and Allen–Feldman sums in our DFT code (96 atoms): 886 s on 16 vCPUs (AMD EPYC)."]}